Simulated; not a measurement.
{"formula": "K3CdH5", "space_group": "I4/mcm", "property": "electric field gradients and quadrupole couplings", "method": {"name": "r²SCAN", "program": "dft", "known_error": "In our tests on 74 crystals, 83 quadrupole couplings of various elements lay typically 10% from the measured ones, and within 25% four times in five, though small ones can be far off."}, "notes": ["The gradients are for atoms at rest. Vzz is the tensor's principal value of largest size. A coupling is the size of eQVzz/h, for the isotope's tabulated quadrupole moment Q (Stone, IAEA, INDC(NDS)-0833, 2021). A site's number counts its element's sites in the structure's order.", "Our tests had no ²H.", "The remaining notes are on the crystal's structure and ground state.", "The gap in r²SCAN is typically 20 to 30% too narrow, by our tests."], "structure": {"cell": {"a": 7.592, "c": 11.686}, "sites": [["K", "4a", 0, 0, 0.25], ["K", "8h", 0.1798, 0.6798, 0], ["Cd", "4b", 0, 0.5, 0.25], ["H", "4c", 0, 0, 0], ["H", "16l", 0.1345, 0.6345, 0.3449]], "relaxed_in": "r²SCAN", "starting_structure": "a calculated one from the Alexandria database"}, "values": {"sites": {"K1": {"Vzz_1e21_V_per_m2": -1.21, "asymmetry": 0.0, "Vzz_axis": "along c (towards a neighbouring H)", "isotope": "39K", "quadrupole_coupling_size_MHz": 1.76, "highest_NQR_line_MHz": 0.882}, "K2": {"Vzz_1e21_V_per_m2": -1.54, "asymmetry": 0.14, "Vzz_axis": "at right angles to c", "isotope": "39K", "quadrupole_coupling_size_MHz": 2.24, "highest_NQR_line_MHz": 1.12}, "Cd": {"Vzz_1e21_V_per_m2": -3.02, "asymmetry": 0.0}, "H1": {"Vzz_1e21_V_per_m2": -0.032, "asymmetry": 0.0, "isotope": "2H", "quadrupole_coupling_size_MHz": 0.0022, "highest_NQR_line_MHz": 0.0016}, "H2": {"Vzz_1e21_V_per_m2": 0.62, "asymmetry": 0.01, "isotope": "2H", "quadrupole_coupling_size_MHz": 0.043, "highest_NQR_line_MHz": 0.032}}}, "ground_state": {"method": "r²SCAN", "program": "dft", "energy_above_hull_meV_per_atom": 0, "magnetic_order": "none"}, "run_times": {"this_property": ["r²SCAN single point with electric field gradients (18 atoms, 5×5×5 k-mesh): 26 s on 4 vCPUs (Intel Xeon)."]}}